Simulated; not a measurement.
{"film": "amorphous In–Ti oxide (In:Ti = 5:1)", "atoms_in_a_cell": {"In": 50, "Ti": 10, "O": 95}, "method": "Plane-wave PAW calculations in our DFT code, on periodic amorphous cells of 52 to 72 metal atoms, which a learned potential quenched and r²SCAN relaxed. The other methods are single points there, and the nuclei are at rest. DD-PBE0 has 1/ε∞ of exact exchange, and HISS is a double range-separated hybrid. DD-RSH-CAM has Thomas and Fermi's range here, counting any filled outer d shells, which isn't fitted to ε(q) as the published method's is. In the gaps that share is 0.24 and that range 1.26 Å⁻¹, while for ε∞ DD-PBE0's share is 1.11 over r²SCAN's ε∞ of the cell. The structures are from the one k-point (¼, ¼, ¼), and the levels and masses from a 2×2×2 mesh that includes Γ. Permittivities are by perturbation theory, with the field on a shifted 2×2×2 mesh in r²SCAN, and at that one k-point in DD-PBE0, which lowered a hybrid's ε∞ by 1% in a cell of InGaZnO₄. The middle of the smooth cutoff is at 540 eV, or 510 in the hybrids and 570 in TASK, and the ageing's trials were at 330.", "film's_making": "The film is modelled by 6 cubic and periodic cells of 155 atoms, with no surface and no hydrogen of their own. They're fully oxidised (In at +3, Ti at +4), so no cation dopes them, and they have no carriers. A learned potential cooled each from a melt, at 30 K/ps from 1,900 to 700 K, at no pressure. Its cations began mixed at random, and cells so small can't show whether they would separate. 1 more of this film's cells was dropped for beginning to crystallise. r²SCAN relaxed the cells to zero pressure, though a cube keeps a shear stress, mostly of 1 to 2 GPa, and aged them: it put a vacancy (neutral, and +2) or a proton at each O, or a hydride beside each metal atom, relaxed, undid that and relaxed again, and kept forms that were over 0.04 eV lower with no O–O or metal–metal bond. A wider search can still find lower ones. A sputtered or ALD film isn't made so, and its structure may differ.", "definitions": "The gap is from the highest filled level to the lowest empty one. The former is a localised tail state, so it isn't a Tauc gap. An edge's zero is the electrostatic potential within 0.5 Å of the O nuclei, less the free atom's, as a mean. It depends on the PAW datasets, so only changes between films in one method mean anything. Those aren't band offsets, since the zero moves with O's neighbours, as a core level does. The mass is the mean of three at the conduction band's minimum, with no carriers. The ions' part is harmonic and at fixed strain, and one soft mode can raise it greatly, so a film's is its cells' median. A metal atom is bonded to each O within 2.65 Å for In and 2.55 Å for Ti. The number of atoms that a state is spread over is the inverse of the sum of their shares' squares. Bragg strength is the mean of the three largest |⟨exp(ik·r)⟩|², and crystal-like atoms are counted by Steinhardt's q₆, each for the more ordered of the cations and the anions. A cell that passed 0.35 or 25% was dropped.", "known_errors": "The following tests are of the same methods in amorphous In–Ga–Zn oxides, and not in this film. In one cell of InGaZnO₄, Γ alone gave gaps within 0.05 eV (1.1%) of this mesh's in r²SCAN, TASK, HSE06, PBE0, DD-RSH-CAM and G₀W₀, and finer meshes raised r²SCAN's ε∞ by 0.4%. G₀W₀'s gap there, at Γ, was 21% wider from HSE06 than from r²SCAN. Before any ageing, eight cells of InGaZnO₄ that were three times as large had mean gaps at Γ 11 ± 4% narrower in r²SCAN and 7 ± 2% in HSE06 than eight of 168 atoms (with standard errors). So the gap isn't converged in size, probably since a larger cell holds a deeper tail state. In r²SCAN those cells were 1.3 ± 0.8% denser, and their mean bonds 0.1 to 0.2% longer. For ten cells drawn at random across the films, r²SCAN in VASP (at 600 eV, with its own PAW datasets) gave gaps at Γ 1.2 to 2.7% narrower than our DFT code's, and pressures of 0.8 to 1.1 GPa, which our DFT code's stiffnesses turn into 0.8 to 1.2% more volume. With harder datasets, at 750 eV and Γ alone, one of them had −0.6 GPa.", "lab_check": "Measured amorphous oxides with Sn, Si or Mg were compared with the nearest of our films, or with a mean of two. Films with W, Al, Hf or any other added cation weren't checked, nor were any masses, edges or permittivities. Four densities, of In–Si and In–Sn oxides, were 7.2% off in r²SCAN (root mean square), and their changes by 60% of the measured ones, which misses our bars of 5 and 50%. In–Si's three were 5 to 9% too high and In–Sn's 4% too low, but they were measured in different ways. With no bar set, ours were 16 and 21% denser than an ALD Sn–Zn oxide and SnO₂ from solution. The peaks of nine In–O, Sn–O and Zn–O bond lengths were 0.8% off (root mean square), within our bar of 2%. Against six measured gaps of oxides with Sn or Mg, HSE06's were 17 to 45% too narrow (31% on average), which misses our bar of 15%, r²SCAN's 63% and TASK's 36%, while DD-RSH-CAM's were on average 18% too wide. HISS's and DD-PBE0's were 12 and 15% off, either way (root mean squares). No method gave the changes from film to film better than guessing none, though the papers' ways of reading a gap differ by about as much as their films do. A measured gap is an extrapolated onset, which leaves out the tail states that set these.", "cell": 4, "structure_in_r²SCAN": {"cube's_side_Å": 12.5954, "positions_Å": ["In 1.687 11.936 11.069", "In 1.732 11.450 2.599", "In 11.073 7.442 0.676", "In 4.352 1.609 11.377", "In 11.255 1.206 11.393", "In 1.435 3.065 10.043", "In 1.490 3.622 6.499", "In 1.643 9.619 8.798", "In 0.791 0.630 8.090", "In 3.384 12.391 5.312", "In 10.810 9.116 7.030", "In 7.631 8.991 1.804", "In 3.345 6.494 5.189", "In 7.783 3.097 11.336", "In 7.754 9.747 8.494", "In 11.240 9.412 3.373", "In 4.583 9.031 6.889", "In 1.325 5.809 11.821", "In 4.464 11.007 0.186", "In 8.061 2.662 2.901", "In 7.885 5.327 1.038", "In 6.098 6.440 3.538", "In 5.216 0.409 2.629", "In 10.389 5.106 11.275", "In 1.539 2.314 0.518", "In 4.556 7.234 0.653", "In 10.671 2.684 4.986", "In 12.167 6.286 5.226", "In 4.118 9.273 3.243", "In 6.427 11.983 6.255", "In 9.584 0.156 6.960", "In 4.778 3.170 4.715", "In 4.329 11.736 8.994", "In 8.848 11.711 3.690", "In 4.675 4.997 10.873", "In 7.729 0.124 0.418", "In 8.907 5.449 4.853", "In 10.201 2.703 9.000", "In 1.624 1.875 3.903", "In 11.573 4.262 2.228", "In 11.270 8.624 10.394", "In 12.333 6.019 8.806", "In 5.089 8.320 10.174", "In 9.392 6.360 7.922", "In 4.972 3.569 1.346", "In 11.155 0.657 2.051", "In 4.261 3.088 8.169", "In 1.292 9.395 0.255", "In 7.683 2.973 6.931", "In 10.046 10.559 0.287", "Ti 10.763 11.410 9.443", "Ti 12.313 12.416 5.284", "Ti 2.656 6.310 8.466", "Ti 1.273 9.384 5.372", "Ti 1.323 7.458 2.513", "Ti 6.563 5.984 8.135", "Ti 2.099 4.755 3.017", "Ti 7.821 7.228 11.185", "Ti 8.056 9.005 5.336", "Ti 7.080 0.780 9.291", "O 1.676 5.056 4.786", "O 2.667 10.548 4.282", "O 0.110 2.332 5.387", "O 3.317 5.670 12.443", "O 12.512 8.279 6.078", "O 6.620 9.817 6.516", "O 7.264 8.787 10.316", "O 9.623 10.745 7.939", "O 12.047 6.470 11.009", "O 7.777 5.170 6.866", "O 6.681 11.541 9.019", "O 10.486 4.853 9.103", "O 4.819 10.932 2.233", "O 5.695 5.501 1.543", "O 7.678 7.353 4.708", "O 12.171 12.117 10.504", "O 9.913 9.348 5.050", "O 5.697 3.352 11.851", "O 2.094 11.828 8.928", "O 3.034 0.478 3.169", "O 0.569 9.640 2.327", "O 10.536 0.480 4.811", "O 10.925 7.606 8.598", "O 4.007 12.085 11.027", "O 0.676 5.597 2.152", "O 7.894 3.189 0.918", "O 1.603 9.828 10.878", "O 9.883 8.758 1.790", "O 4.711 8.188 4.898", "O 9.861 2.367 6.975", "O 9.906 10.407 10.659", "O 3.011 2.288 5.434", "O 3.584 2.204 0.653", "O 5.622 2.851 6.593", "O 7.940 2.678 9.143", "O 5.885 2.509 2.997", "O 0.869 3.139 2.414", "O 2.059 2.284 8.096", "O 5.262 1.252 9.234", "O 2.976 6.336 2.809", "O 3.308 7.307 7.063", "O 7.870 5.150 3.107", "O 2.243 9.762 6.785", "O 4.040 9.631 8.914", "O 1.917 7.963 4.353", "O 0.708 7.408 0.593", "O 3.467 3.575 2.967", "O 4.645 9.065 12.090", "O 5.891 6.672 11.408", "O 9.834 0.464 9.265", "O 0.273 0.245 3.359", "O 8.682 8.355 7.196", "O 3.733 6.686 9.824", "O 11.701 9.344 12.352", "O 8.516 3.204 4.891", "O 10.235 6.421 6.048", "O 1.989 1.371 11.214", "O 1.270 7.545 8.794", "O 12.464 1.080 0.511", "O 7.973 10.645 0.599", "O 7.518 0.847 7.378", "O 12.415 10.628 4.911", "O 1.424 0.052 5.970", "O 10.464 5.419 0.864", "O 2.857 8.520 1.634", "O 5.618 0.298 0.543", "O 12.107 7.452 3.333", "O 7.857 6.358 9.354", "O 7.467 0.975 11.105", "O 1.464 5.121 9.663", "O 4.472 11.565 6.919", "O 11.000 4.707 4.199", "O 0.139 5.180 6.952", "O 3.091 4.721 7.392", "O 8.365 11.649 5.639", "O 0.642 3.839 11.995", "O 7.767 7.370 0.513", "O 10.493 11.285 2.456", "O 7.854 0.543 2.541", "O 9.919 0.151 0.191", "O 5.840 7.633 8.098", "O 7.676 9.914 3.679", "O 3.587 3.298 10.184", "O 10.044 2.946 11.179", "O 11.708 12.437 7.138", "O 5.362 0.258 4.699", "O 10.388 2.491 2.710", "O 12.036 9.997 8.785", "O 5.014 5.276 4.839", "O 5.606 4.702 8.914", "O 9.700 7.462 11.368", "O 2.240 11.333 0.552", "O 5.710 8.108 2.281", "O 12.213 2.075 9.449", "O 8.278 5.163 11.560"], "greatest_shear_stress_from_being_held_cubic_GPa": 1.3}, "network_in_r²SCAN": {"percent_of_atoms_by_their_number_of_bonds": {"In": {"5": 34, "6": 60, "7": 6}, "Ti": {"4": 10, "5": 60, "6": 20, "7": 10}, "O": {"3": 44, "4": 55, "5": 1}}, "bonds'_quartiles_Å": {"In–O": [2.112, 2.177, 2.238], "Ti–O": [1.863, 1.929, 2.02]}, "percent_of_linked_polyhedra_that_share": {"a corner": 68, "an edge": 31, "a face": 1}, "radius_of_a_cell's_widest_void_to_the_nuclei_Å": 2.4, "Bragg_strength": 0.24, "percent_of_crystal-like_atoms": 15, "mean_Bader_charges_e": {"In": 1.95, "Ti": 2.29, "O": -1.27}}, "edge_states_in_HSE06": {"highest_filled": {"atoms_that_it_is_spread_over": 8, "percent_on": {"In": 4, "Ti": 1, "O": 95}}, "lowest_empty": {"atoms_that_it_is_spread_over": 131, "percent_on": {"In": 42, "Ti": 2, "O": 55}}}, "warnings_on_these_values": ["permittivities: soft_polar_mode", "DD-PBE0's ε∞: coarse_field_mesh"], "values": {"gap, in eV": {"r²SCAN": 1.74, "TASK": 2.7, "HSE06": 2.7, "HISS": 3.63, "DD-PBE0": 3.32, "DD-RSH-CAM": 4.04}, "valence edge against a reference at the O atoms, in eV": {"r²SCAN": -10.49, "TASK": -11.06, "HSE06": -11.2, "HISS": -12.26, "DD-PBE0": -11.54, "DD-RSH-CAM": -12.31}, "conduction edge against a reference at the O atoms, in eV": {"r²SCAN": -8.74, "TASK": -8.37, "HSE06": -8.5, "HISS": -8.62, "DD-PBE0": -8.22, "DD-RSH-CAM": -8.26}, "electron's effective mass, in m₀": {"r²SCAN": 0.29, "TASK": 0.347, "HSE06": 0.299}, "optical permittivity ε∞": {"r²SCAN": 4.58, "DD-PBE0": 4.19}, "ions' part of the static permittivity": {"r²SCAN": 14.6}, "density, in g/cm³": {"r²SCAN": 6.43}, "mean In–O bond, in Å": {"r²SCAN": 2.192}, "mean Ti–O bond, in Å": {"r²SCAN": 1.952}, "mean number of bonds of In": {"r²SCAN": 5.72}, "mean number of bonds of Ti": {"r²SCAN": 5.3}, "mean number of bonds of O": {"r²SCAN": 3.57}}, "ageing_in_r²SCAN": {"trials": 345, "distinct_lower_forms_found,_summed_over_their_rounds": 0, "lower_forms_taken": 0, "each_cell's_fall_in_energy_eV": [0.0], "like_trials_afterwards_at_random_sites": 24, "falls_of_over_0.04_eV_in_those": []}, "note_on_the_runs": "A run of the ageing, or of its test, holds up to about 50 relaxations, of which only the longest gives the steps and atoms below. A figure in a warning there is one run's.", "run_times": ["anneals by molecular dynamics, and relaxations with a learned potential, and not DFT, 3 runs (155 atoms): 73 to 585 s each on one shared H100.", "r²SCAN relaxation of the atoms and the volume, in our DFT code (155 atoms): 49 s on 16 vCPUs (AMD EPYC).", "rough r²SCAN relaxations that age the cell, in our DFT code, 115 runs (154 to 156 atoms): 206 to 1,892 s each on 8 vCPUs (AMD EPYC, Intel Xeon).", "permittivities by perturbation theory, in r²SCAN and then DD-PBE0, in our DFT code (155 atoms): 70 s on one H100.", "single points in r²SCAN, TASK, HSE06, HISS, DD-PBE0, DD-RSH-CAM, with the search for lower states, in our DFT code (155 atoms): 179 s on one H100.", "effective masses by perturbation theory, in r²SCAN, TASK and HSE06, in our DFT code (155 atoms): 25 s on one H100.", "r²SCAN relaxations that test the cell's ageing, in our DFT code (154 atoms): 4,068 s on 16 vCPUs (Intel Xeon)."]}